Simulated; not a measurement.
{"formula": "CaCuP", "space_group": "P6_3/mmc", "property": "point defect", "of": {"defect": "Mg on Cu's site"}, "method": {"name": "r²SCAN supercell at one k-point, searched from several starting structures in PBEsol, corrected for its size, and set against HSE06's band edges", "program": "VASP 6.6.1, with our DFT code for the band edges and the permittivity, and pydefect 0.10.1 for the correction", "known_error": "Twenty donors' levels were 0.15 eV from measured ones on average, but the seven deeper than 0.1 eV were 0.4 off and the worst 1.4; formation energies were 0.5 eV off for Schottky and Frenkel pairs, nearly all in halides, and a like calculation of neutral oxygen vacancies was 0.8 eV off; those tests had no host whose gap r²SCAN closes."}, "notes": ["Charges from +1 to −1 were calculated, in a supercell of 48 atoms whose images lie 10.5 Å apart. There, at one mean-value k-point, away from Γ, VASP relaxed eight defect structures with PBEsol, and then, with r²SCAN, the best at each charge that the defect held. A relaxation stops, often at its first step in the second functional, once it is predicted to gain under 4 meV more in the first or 8 meV in the second, and that gain is counted. One that runs out of steps may have up to 50 meV left. The size correction (after Kumagai and Oba) uses a static permittivity of 16.1 to 19.3 by axis, from our DFT code's perturbation theory with r²SCAN. That functional gives this crystal next to no gap, so the permittivity is a rough one, from a coarse k-mesh that avoids the points of high symmetry, and with the response to a field in HSE06."], "caution": "Some of these results are doubtful; see the notes after them.", "structure": {"cell": {"a": 4.01, "c": 7.895}, "sites": [["Ca", "2a", 0, 0, 0], ["Cu", "2c", "1/3", "2/3", 0.25], ["P", "2d", "1/3", "2/3", 0.75]], "relaxed_in": "r²SCAN", "starting_structure": "a calculated one from the Materials Project"}, "values": {"host_band_gap_eV": 0.41, "stable_charges": [1, 0], "transition_levels": [{"charges": "+1/0", "above_valence_band_eV": 0.38, "below_conduction_band_eV": 0.03, "kind": "shallow donor"}], "formation_energy_with_fermi_level_at_valence_band_top_eV": {"+1": 1.16, "0": 1.53}, "formation_energy_with_fermi_level_in_mid_gap_eV": 1.36, "growth_for_these_energies": {"favours_the_defect": "most", "chemical_potentials_from_elements_at_0_K_eV": {"Mg": -0.32, "Cu": -0.03}, "in_equilibrium_with": ["solid MgCu₂ from the Materials Project", "solid Ca₂MgP₂ from OQMD"]}}, "ground_state": {"method": "r²SCAN", "program": "our DFT code", "energy_above_hull_meV_per_atom": 0, "magnetic_order": "none"}, "notes_on_the_results": {"notes": ["Aligned by the mean electrostatic potential, HSE06's valence-band top lies 0.32 eV below r²SCAN's, and its conduction-band bottom 0.12 eV above r²SCAN's, whose bands overlap by 0.03 eV with the supercell's settings. Since its bands meet or nearly do, r²SCAN's edges needn't be the same states as HSE06's, so whatever rests on them is rough. Unless it is said below, a deep level stays put while those edges move, so its depth changes by that edge's shift.", "The level (+1/0) is shallow: no deeper state of its electron was found by a search that began in PBEsol, and a hydrogen-like model with a calculated band mass of 0.75 free-electron masses binds it by roughly 0.035 eV.", "At a charge of +1, it has 3 P at 2.40 Å, where Cu had 3 P at 2.32 Å.", "At a charge of −1 the extra electrons spread widely from each of the search's usual starting structures that settled in PBEsol, whose conduction band lies too low. So four distorted starting structures were relaxed again at a k-point where that band lies 0.12 eV higher. None gave a settled structure with those electrons localised in the gap. A DX centre isn't ruled out.", "With so narrow a gap in r²SCAN the bands are far from parabolic, so the band mass is rough, and so is a shallow level's depth. Only the nearest neighbours are listed, so longer bonds may be left out.", "The remaining notes are on the crystal's structure and ground state.", "The ground state's bands, in r²SCAN, touch or overlap only slightly, and that functional can close a real gap."]}, "run_times": {"this_property": ["Our DFT code, r²SCAN single point (6 atoms, 108 k-points): 5 s on 4 vCPUs (AMD EPYC).", "Our DFT code, HSE06 single point with band energies (6 atoms, 196 k-points, bands at 2 k-points): 32 s on 16 vCPUs (AMD EPYC).", "Our DFT code, r²SCAN single point with band energies (6 atoms, 196 k-points, bands at 4 k-points): 7 s on 4 vCPUs (AMD EPYC).", "Our DFT code, r²SCAN DFPT permittivity and Born charges with their ground state (6 atoms, 108 k-points): 2.4 min on 4 vCPUs (AMD EPYC).", "Our DFT code, HSE06 DFPT permittivity and Born charges with their ground state (6 atoms, 108 k-points): 12 min on 16 vCPUs (AMD EPYC).", "Our DFT code, r²SCAN DFPT Γ-point phonons with their ground state (6 atoms, 108 k-points): 7.9 min on 4 vCPUs (AMD EPYC).", "pydefect, finite-size charge corrections, 7 runs: 2 to 3 s each on 4 vCPUs, summing to 18 s.", "Its runs, timed or not, include those on the perfect crystal, and any on an element, but not those behind its hull of competing phases."]}}